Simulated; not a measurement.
{"formula": "Al(OH)2I·2H2O", "space_group": "C2/c", "property": "relaxed structure and formation energy", "method": {"name": "r²SCAN+rVV10", "program": "dft", "known_error": "On molecular and organic crystals with hydrogen in our tests, none with a Hubbard U, it put 14 formation energies 0.1 eV per atom below their measured enthalpies, and made volumes 5% too small, on average. Its competing phases and elements may have used any of our builds. Put on one zero, their energies agreed within 0.13 meV per atom in nine of ten, but about one magnetic run in fifty ended in another state."}, "notes": ["A learned potential took the relaxation's first steps, and DFT finished it. No distortion of lower symmetry was looked for, except any that an order of spins or orbitals brings, so the crystal may be unstable against one.", "The values with spin–orbit coupling rest on a further run, with no atom moved. All the others leave it out.", "The hull is built from a list of measured and predicted phases of these elements, in the same method. Most of those were relaxed by a learned potential and then loosely by DFT, which in a few left the potential's cell as it was.", "The formation energy leaves out zero-point energy, which matters with so much hydrogen.", "A label such as O1 counts that element's sites, in the structure's order.", "The formation energy is relative to fcc Al, O₂ molecules, H₂ molecules and solid I₂.", "Our list of phases has no other structure of this formula, so none was compared.", "The gap in r²SCAN+rVV10 is typically 20 to 30% too narrow, by our tests.", "With spin–orbit coupling a gap in r²SCAN+rVV10 is usually too narrow, so it needn't be nearer the real one than the gap without."], "structure": {"cell": {"a": 9.546, "b": 13.448, "c": 5.171, "beta": 121.73}, "sites": [["Al", "4e", 0, 0.0489, 0.25], ["O", "8f", 0.122, 0.0396, 0.6691], ["O", "8f", 0.1388, 0.1605, 0.2743], ["H", "8f", 0.0899, 0.2127, 0.1187], ["H", "8f", 0.2239, 0.072, 0.8126], ["H", "8f", 0.2454, 0.1457, 0.2997], ["I", "4e", 0, 0.6468, 0.25]], "relaxed_in": "r²SCAN+rVV10", "before_relaxation": {"source": "a calculated one from the Alexandria database", "space_group": "C2/c", "cell": {"a": 9.574, "b": 13.951, "c": 5.25, "beta": 121.98}, "sites": [["Al", "4e", 0, 0.0476, 0.25], ["O", "8f", 0.1239, 0.0375, 0.6676], ["O", "8f", 0.1384, 0.1574, 0.2691], ["H", "8f", 0.0876, 0.2094, 0.1177], ["H", "8f", 0.2246, 0.0711, 0.8119], ["H", "8f", 0.2454, 0.144, 0.2897], ["I", "4e", 0, 0.6528, 0.25]]}}, "values": {"formation_energy_eV_per_atom": -1.444, "energy_above_hull_meV_per_atom": 0, "cohesive_energy_eV_per_atom": 3.99, "band_gap_eV": 4.86, "gap_is_direct": true, "least_direct_gap_eV": 4.86, "density_g_per_cm3": 2.63, "volume_Å3_per_atom": 11.76, "magnetic_order": "none", "formation_energy_with_spin_orbit_eV_per_atom": -1.441, "band_gap_with_spin_orbit_eV": 4.62, "least_direct_gap_with_spin_orbit_eV": 4.62, "dimensions_of_bonding": 1, "is_polar": false, "nearest_neighbours_Å": {"O–H": 0.96, "Al–O": 1.85, "H–I": 2.49}, "neighbours": {"Al": "6 O (2 at 1.85, 2 at 1.86 and 2 at 1.96 Å) [AlO₆ octahedron, angles 77 to 100°]", "O1": "1 H at 0.96 Å and 2 Al at 1.85 and 1.86 Å (Al–O–Al 103°)", "O2": "2 H at 0.98 Å (106° apart) and 1 Al at 1.96 Å", "H1": "1 O at 0.98 Å, facing 1 I at 2.49 Å (O–H···I 173°)", "H2 and H3": "1 O at 0.96 to 0.98 Å, facing 1 I at 2.57 to 2.61 Å (O–H···I 163 to 173°)", "I": "2 H at 2.49 Å (81° apart)"}, "shortest_distances_of_other_pairs_Å": {"Al–Al": 2.9}, "lowest_mixture_of_other_formulas": [{"formula": "AlI3·6H2O", "space_group": "R-3c", "share_of_atoms": 0.611, "formation_energy_eV_per_atom": -1.132, "structure_is_by_analogy": true}, {"formula": "Al(OH)3", "space_group": "P2_12_12_1", "share_of_atoms": 0.389, "formation_energy_eV_per_atom": -1.926, "structure_is_from": "the Materials Project"}], "energy_above_that_mixture_meV_per_atom": -2}, "measured": ["Measured at an unlisted temperature: a = 9.581 Å, b = 13.715 Å, c = 5.167 Å and β = 121.96° (Sun et al., Dalton Transactions, 2013; COD 7023152). The relaxed volume is 2.0% smaller. In the measured cell, the relaxed fractional coordinates put every atom but H within 0.13 Å of its measured place, and every H within 0.49 Å. A measured place of H is often rough, above all where it was found with X-rays, which hardly see H and put it too near the atom that it is bonded to.", "Measured: volume 12.00 Å³/atom (296 K, diffraction)."], "notes_on_the_results": {"notes": ["Through its 6 O, Al shares edges with 2 Al. That count leaves out I.", "The strongest bonds, judged by their lengths, form chains and single I atoms, and the shortest contact between those is H–I at 2.49 Å. Between atoms other than H it is O–O at 3.25 Å.", "The Al(OH)₃ in the mixture lies 12 meV per atom below a measured form, which is in space group P2_1/c (COD 1200016).", "No moments survive from a start with parallel spins.", "The band gap is direct, at Γ. The valence bands are as high at a point near k = (0, 0, 0.13), to within 0.01 eV. Here k is in the reciprocal axes of the conventional cell."]}, "run_times": {"relaxation_and_ground_state": ["The learned potential PET-MAD, first guess at the structure, which DFT may not use (24 atoms): 13 s on 4 vCPUs (AMD EPYC).", "r²SCAN+rVV10 single point (24 atoms, 45 k-points, spin-polarised): 9 s on 16 vCPUs (Intel Xeon).", "r²SCAN+rVV10 single point (24 atoms, 24 k-points): 10 s on 4 vCPUs (Intel Xeon).", "r²SCAN+rVV10 relaxation, 2 runs (24 atoms): 7 s (45 k-points, 9 steps) and 15 s (135 k-points, 2 steps) on 16 vCPUs.", "r²SCAN+rVV10 single point with band energies, 2 runs (24 atoms, 45 k-points): 3 s (bands at 25 k-points) and 10 s (bands at 93 k-points) on 16 vCPUs.", "r²SCAN+rVV10+SOC single point with band energies, 2 runs (24 atoms, 24 k-points): 5 s (bands at 12 k-points) and 20 s (with a search for the band edges over many further k-points) on 16 vCPUs.", "Together these used 20 vCPU-minutes."]}}